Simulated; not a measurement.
{"series": "Core levels of the products of the adsorption of the hydrides of C, N, O and F on bare GaN(10-10)", "what_changes": "the element", "about": "These values are gathered from the members' own records, and the series may have further members that aren't given here. A pair of members is compared in the methods that have both. The methods disagree on it if two put it in opposite orders, each by more than any stated margin, and it's otherwise too close to tell if one is within that margin. Signs are counted likewise. A percentage is null where the mean size is within the margin. Agreement between methods doesn't show that they're right.", "quantities": [{"quantity": "shift of the named atom's line from the free molecule's, in eV", "methods_and_checks": ["Plane-wave PAW DFT in VASP 6.6.1, as the difference of total energies with and without a core hole, corrected on a surface for the hole's periodic images. Each functional takes the same structure, which r²SCAN+rVV10 in our DFT code relaxed, mostly from a learned potential's proposal. Each element's binding energies are tied to one measured line, so the functionals' agreement on their size shows little, and it's their changes between members that test them. The runs have a frozen core, and on our test molecules r²SCAN's 2p shifts of Al, Si, P and S were on average 6 to 7% larger than all-electron PySCF's, by up to 0.6 eV, and some metals' were off by as large a share or more. A small shift whose initial- and final-state parts nearly cancel can be off by a larger one. A member with unlike atoms of an element gives the sort that its note names. Unless the quantity names an element, that atom can be of another element from one member to the next, as the one that binds comes first. Outside metals each face has its own zero, its vacuum level, so a change of binding energy between faces includes that of their potentials, and spectra wouldn't show it as it stands. Members can differ in their site and coverage, and their own records have the known errors."], "members": [{"member": "H2O", "note": "1s of O in OH, bonded to H, and to Ga of the surface; counted from free H2O's O bonded to 2 H; its sort is unchecked against measurements", "r²SCAN": -4.37, "HSE06": -4.46, "PBEsol": -4.29}, {"member": "HF", "note": "1s of F, bonded to Ga of the surface; counted from free HF's F bonded to H; its sort is unchecked against measurements", "r²SCAN": -5.64, "HSE06": -5.74, "PBEsol": -5.56}], "agreement": {"margin": 0.1, "all methods": {"on_each_member's_sign": {"agree": 2, "disagree": 0}, "on_each_pair's_order": {"agree": 1, "disagree": 0}}, "HSE06 against r²SCAN": {"on_each_member's_sign": {"agree": 2, "disagree": 0}, "on_each_pair's_order": {"agree": 1, "disagree": 0}, "mean_difference": -0.095, "mean_absolute_difference_as_percent_of_the_mean_size": 1.9, "mean_absolute_difference_in_changes_between_members_as_percent_of_their_mean_size": 0.8}, "PBEsol against r²SCAN": {"on_each_member's_sign": {"agree": 2, "disagree": 0}, "on_each_pair's_order": {"agree": 1, "disagree": 0}, "mean_difference": 0.08, "mean_absolute_difference_as_percent_of_the_mean_size": 1.6, "mean_absolute_difference_in_changes_between_members_as_percent_of_their_mean_size": 0.0}}}, {"quantity": "shift from the substrate's own line, of a surface atom that the species has changed, in eV", "methods_and_checks": ["Plane-wave PAW DFT in VASP 6.6.1, as the difference of total energies with and without a core hole, corrected on a surface for the hole's periodic images. Each functional takes the same structure, which r²SCAN+rVV10 in our DFT code relaxed, mostly from a learned potential's proposal. Each element's binding energies are tied to one measured line, so the functionals' agreement on their size shows little, and it's their changes between members that test them. The runs have a frozen core, and on our test molecules r²SCAN's 2p shifts of Al, Si, P and S were on average 6 to 7% larger than all-electron PySCF's, by up to 0.6 eV, and some metals' were off by as large a share or more. A small shift whose initial- and final-state parts nearly cancel can be off by a larger one. A member with unlike atoms of an element gives the sort that its note names. Unless the quantity names an element, that atom can be of another element from one member to the next, as the one that binds comes first. Outside metals each face has its own zero, its vacuum level, so a change of binding energy between faces includes that of their potentials, and spectra wouldn't show it as it stands. Members can differ in their site and coverage, and their own records have the known errors."], "members": [{"member": "H2O", "note": "2p3/2 of surface Ga bonded to 3 N, and to O of the species; its sort is unchecked against measurements", "r²SCAN": 0.15, "HSE06": 0.19, "PBEsol": 0.14}, {"member": "HF", "note": "2p3/2 of surface Ga bonded to 3 N, and to F of the species; its sort is unchecked against measurements", "r²SCAN": 0.4, "HSE06": 0.45, "PBEsol": 0.36}], "agreement": {"margin": 0.1, "all methods": {"on_each_member's_sign": {"agree": 2, "disagree": 0}, "on_each_pair's_order": {"agree": 1, "disagree": 0}}, "HSE06 against r²SCAN": {"on_each_member's_sign": {"agree": 2, "disagree": 0}, "on_each_pair's_order": {"agree": 1, "disagree": 0}, "mean_difference": 0.045, "mean_absolute_difference_as_percent_of_the_mean_size": 16.4, "mean_absolute_difference_in_changes_between_members_as_percent_of_their_mean_size": 4.0}, "PBEsol against r²SCAN": {"on_each_member's_sign": {"agree": 2, "disagree": 0}, "on_each_pair's_order": {"agree": 1, "disagree": 0}, "mean_difference": -0.025, "mean_absolute_difference_as_percent_of_the_mean_size": 9.1, "mean_absolute_difference_in_changes_between_members_as_percent_of_their_mean_size": 12.0}}}]}